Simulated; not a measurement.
{"formula": "Cu2InVSe4", "space_group": "Ama2", "property": "orbital make-up of the electronic states", "method": {"name": "r²SCAN, with Löwdin's projections of the states", "program": "our DFT code", "known_error": "In our tests on 61 crystals, our DFT code and VASP agreed within 0.05 eV on a centre and 1 point on a share nine times in ten, but another choice of orbitals often changes a share by 10 to 60% of itself, and typically moves a centre by 0.1 eV, or by 0.3 for an early metal's d and 0.7 for a metal's p."}, "notes": ["Our DFT code projects the states on free atoms' orbitals, made orthogonal by Löwdin's method, and our own script averages over energy, so counts and shares are approximate.", "A shell's centre is the mean energy of the middle 80% of its filled states, over all its element's atoms, and its marks are the means around their 10% and 90% points. Its count includes its share of the bonds, so a formally empty shell has one too.", "Energies are from the valence-band top, and states are counted down to −12 eV, or −17 for In 5s, In 5p, V 3d and Se 4p. A shell may have gaps between its marks, so its centre is a mean and needn't be a level. Weight in a distant band can pull a mark far out, and the centre too.", "The shares of the highest filled and the lowest empty state are means over any states that are degenerate with them. Those within 0.3 eV can differ, since a flatter band nearby can outweigh that state.", "The rest of the states lies in shells that aren't named, such as most elements' outer s, or in no orbital, as between the atoms. Most metals' empty p shells aren't projected on, so their neighbours' counts and shares take in part of that weight.", "These states are calculated without spin–orbit coupling, which would split In 5p and Se 4p.", "The remaining notes are on the crystal's structure and ground state.", "r²SCAN puts Cu's and Ag's filled d levels too high, so such a compound's gap is typically 0.6 to 1.1 eV too narrow, and can close."], "values": {"filled_shells": {"Cu 3d": {"electrons_per_atom": 9.7, "centre_eV": -2.42, "lower_mark_eV": -3.9, "upper_mark_eV": -1.1}, "In 5s": {"electrons_per_atom": 1.9, "centre_eV": -3.27, "lower_mark_eV": -5.4, "upper_mark_eV": -1.1}, "In 5p": {"electrons_per_atom": 0.9, "centre_eV": null, "lower_mark_eV": null, "upper_mark_eV": -0.9}, "V 3d": {"electrons_per_atom": 3.9, "centre_eV": -2.45, "lower_mark_eV": -5.6, "upper_mark_eV": -0.9}, "Se 4p": {"electrons_per_atom": 4.6, "centre_eV": -3.02, "lower_mark_eV": -5.0, "upper_mark_eV": -0.7}}, "shares_within_0.3_eV_of_the_valence_band_top_percent": {"Se 4p": 59, "Cu 3d": 30, "V 3d": 5, "In 5s": 2, "In 5p": 1, "the rest": 3}, "shares_within_0.3_eV_of_the_conduction_band_bottom_percent": {"V 3d": 64, "Se 4p": 19, "In 5p": 7, "Cu 3d": 6, "the rest": 4}, "shares_of_the_highest_filled_state_percent": {"Se 4p": 65, "Cu 3d": 30, "V 3d": 3, "In 5p": 1, "the rest": 2}, "shares_of_the_lowest_empty_state_percent": {"V 3d": 76, "Se 4p": 11, "Cu 3d": 5, "In 5p": 5, "the rest": 3}}, "structure": {"cell": {"a": 7.598, "b": 18.852, "c": 5.548}, "sites": [["Cu", "4a", 0, 0, 0], ["Cu", "4b", 0.25, 0.1098, 0.4883], ["In", "4b", 0.25, 0.3154, 0.3517], ["V", "4b", 0.25, 0.1065, 0.9869], ["Se", "4b", 0.25, 0.0054, 0.7385], ["Se", "4b", 0.25, 0.2077, 0.7621], ["Se", "8c", 0.0012, 0.392, 0.7252]], "relaxed_in": "r²SCAN", "starting_structure": "a calculated one from the Open Quantum Materials Database"}, "ground_state": {"method": "r²SCAN", "program": "our DFT code", "energy_above_hull_meV_per_atom": 115, "magnetic_order": "none"}, "notes_on_the_results": {"notes": ["Part of In 5p lies far down, among the s bands, which pull its lower mark down to −13.1 eV, and can pull its centre too, which comes out at −4.39 eV, so neither is given as a value."]}, "run_times": {"this_property": ["Our DFT code, r²SCAN single point with density of states (16 atoms, 100 k-points, 968-point k-mesh for the density of states): 3.0 min on 16 vCPUs (Intel Xeon)."]}}